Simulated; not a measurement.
{"formula": "ErAgSi", "space_group": "P-62m", "property": "optical response and colour of a metal", "method": {"name": "r²SCAN", "program": "our DFT code", "known_error": "In our tests on 21 metals, its reflectance near 633 nm missed the measured one by 4 percentage points in the median, but by 19 to 28 in copper, TiN and AuAl₂, and in an earlier test by 38 in VN."}, "notes": ["The spectrum is that of independent particles, without local fields or spin–orbit coupling. The free electrons' damping isn't calculated, but taken as 0.1 eV. The transitions between bands are smeared by 0.1 eV, and their lifetimes, which would smooth peaks and dips, are left out.", "A reflectance is a flat surface's at normal incidence, and the colour is that of its mirror reflection in daylight. They and ε are means over polarisations. The film is free-standing and has that mean ε, and the sunlight is AM1.5G. The sphere is far smaller than the wavelength, and a value for a range is a mean over photon energy. The dip is the lowest clear local minimum from 390 to 750 nm, and its place is only rough.", "r²SCAN puts the filled d bands of Ag too high, so any transitions from them begin too low, in a true metal by some tenths of an eV. The 4f electrons of Er are held in the core, so every transition from or to them is missing.", "The remaining notes are on the crystal's structure and ground state.", "Er is calculated as trivalent, with its 4f electrons held in the core, so their moment and levels are left out. Its PAW file is pslibrary's, regenerated with an added f projector that was set by agreement with VASP."], "caution": "Some of these results are doubtful; see the notes after them.", "values": {"unscreened_plasma_energy_of_free_electrons_eV": null, "polarisation_of_plasmon_and_onset": "none, as they are those of the mean ε", "lowest_plasmon_eV": null, "interband_onset_eV": null, "reflectance_percent": {"450 nm": 46, "550 nm": 46, "633 nm": 47, "650 nm": 47}, "permittivity_at_633_nm": {"ε1": 8.0, "ε2": 18}, "dip_in_reflectance": {"wavelength_nm": 570, "reflectance_percent": 45}, "interband_ε2": {"0.5 eV": 23, "0.75 eV": 15, "1 eV": 18, "1.25 eV": 25, "1.5 eV": 22, "2 eV": 17, "3 eV": 20, "5 eV": 8.0}, "colour_CIELAB": {"L*": 74, "a*": 0, "b*": -1, "C*": 1}, "sunlight_absorbed_by_an_opaque_piece_percent": 51, "daylight_through_a_10_nm_film_percent": 25, "width_of_hyperbolic_range_eV": 0.0, "absorption_of_a_small_sphere_in_water_um2_per_um3": {"400 to 700 nm": 11, "700 to 1350 nm": 4.0}, "mean_interband_ε2_from_800_to_2500_nm": 20}, "structure": {"cell": {"a": 6.975, "c": 4.144}, "sites": [["Er", "3f", 0.4179, 0, 0], ["Ag", "3g", 0.7489, 0, 0.5], ["Si", "1a", 0, 0, 0], ["Si", "2d", "1/3", "2/3", 0.5]], "relaxed_in": "r²SCAN", "starting_structure": "a calculated one from the Materials Project"}, "ground_state": {"method": "r²SCAN", "program": "our DFT code", "energy_above_hull_meV_per_atom": 0, "magnetic_order_without_4f_moments": "none"}, "notes_on_the_results": {"notes": ["In this method it is a semimetal, whose few free carriers depend on how the Fermi level is smeared. Their plasma energy comes out about 1.5 eV (1.1 across c and 2.0 along c), which is too rough to count as a value, and the plasmon gets none either.", "Up to 8 eV, the mean ε₂ of the transitions between bands has local peaks of 25 at 1.3 eV and 20 at 3.0 eV. It is already over 1 at 0.3 eV, the lowest energy that is looked at, so no onset is given.", "At 633 nm, depending on the polarisation, it reflects 48% across c and 45% along c, a contrast of 2 points by the unrounded values.", "The absorption of a small sphere of it in water has no strong, clear peak between 0.5 and 5 eV, but rises to 64 μm² per μm³ by 5 eV. The sphere's plasmon needs ε₁ near −3.5 and a small ε₂.", "From 3.11 eV to 4.20 eV, ε₁ is negative for one polarisation and positive for another, and that is the widest of several such stretches. But to count as hyperbolic it has to be larger in size than ε₂ in both, and no such range is 0.05 eV wide. Within that stretch it comes nearest at 3.80 eV, where ε is −1.6 + 10i across c and 1.6 + 10i along c.", "The remaining notes are on the crystal's structure and ground state.", "Learned potentials relaxed some other structures of this formula and put them higher, and DFT didn't calculate them, so one may still be lower."]}, "run_times": {"this_property": ["Our DFT code, r²SCAN single point with independent-particle optics (9 atoms, 539 k-points, 66 empty bands): 45 min on 4 vCPUs (AMD EPYC)."]}}